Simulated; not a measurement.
{"formula": "C6H6NNaO3S", "space_group": "P2_1/c", "property": "orbital make-up of the electronic states", "method": {"name": "r²SCAN+rVV10, with Löwdin's projections of the states", "program": "our DFT code", "known_error": "In our tests on 61 crystals, our DFT code and VASP agreed within 0.05 eV on a centre and 1 point on a share nine times in ten, but another choice of orbitals often changes a share by 10 to 60% of itself, and typically moves a centre by 0.1 eV, or by 0.3 for an early metal's d and 0.7 for a metal's p."}, "notes": ["Our DFT code projects the states on free atoms' orbitals, made orthogonal by Löwdin's method, and our own script averages over energy, so counts and shares are approximate.", "A shell's centre is the mean energy of the middle 80% of its filled states, over all its element's atoms, and its marks are the means around their 10% and 90% points. Its count includes its share of the bonds, so a formally empty shell has one too.", "Energies are from the valence-band top, and states are counted down to −12 eV. A shell may have gaps between its marks, so its centre is a mean and needn't be a level. Weight in a distant band can pull a mark far out, and the centre too.", "The shares of the highest filled and the lowest empty state are means over any states that are degenerate with them. Those within 0.3 eV can differ, since a flatter band nearby can outweigh that state.", "The rest of the states lies in shells that aren't named, such as most elements' outer s, or in no orbital, as between the atoms. Most metals' empty p shells aren't projected on, so their neighbours' counts and shares take in part of that weight.", "The remaining notes are on the crystal's structure and ground state.", "The gap in r²SCAN+rVV10 is typically 20 to 30% too narrow, by our tests."], "caution": "Some of these results are doubtful; see the notes after them.", "values": {"filled_shells": {"C 2p": {"electrons_per_atom": 2.9, "centre_eV": -5.04, "lower_mark_eV": -9.9, "upper_mark_eV": -1.1}, "O 2p": {"electrons_per_atom": 4.9, "centre_eV": -3.92, "lower_mark_eV": -7.5, "upper_mark_eV": -1.7}, "N 2p": {"electrons_per_atom": 4.1, "centre_eV": -5.37, "lower_mark_eV": -9.3, "upper_mark_eV": -0.5}, "H 1s": {"electrons_per_atom": 0.6, "centre_eV": -6.44, "lower_mark_eV": -10.2, "upper_mark_eV": -3.7}, "S 3p": {"electrons_per_atom": 1.5, "centre_eV": -7.48, "lower_mark_eV": -10.9, "upper_mark_eV": -5.3}}, "shares_within_0.3_eV_of_the_valence_band_top_percent": {"C 2p": 62, "N 2p": 32, "O 2p": 3, "the rest": 3}, "shares_within_0.3_eV_of_the_conduction_band_bottom_percent": {"C 2p": 84, "O 2p": 4, "S 3p": 2, "N 2p": 1, "H 1s": 1, "the rest": 8}, "shares_of_the_highest_filled_state_percent": {"C 2p": 65, "N 2p": 30, "O 2p": 1, "the rest": 3}, "shares_of_the_lowest_empty_state_percent": {"C 2p": 84, "O 2p": 3, "S 3p": 2, "H 1s": 1, "the rest": 9}}, "structure": {"cell": {"a": 13.812, "b": 4.894, "c": 11.263, "beta": 98.41}, "sites": [["Na", "4e", 0.054, 0.0163, 0.134], ["C", "4e", 0.2431, 0.4999, 0.8924], ["C", "4e", 0.2557, 0.1759, 0.2969], ["C", "4e", 0.3188, 0.6688, 0.9445], ["C", "4e", 0.3456, 0.1692, 0.2533], ["C", "4e", 0.4081, 0.6682, 0.9017], ["C", "4e", 0.4204, 0.5002, 0.8051], ["O", "4e", 0.0653, 0.6667, 0.8329], ["O", "4e", 0.0888, 0.242, 0.4555], ["O", "4e", 0.1391, 0.7015, 0.043], ["N", "4e", 0.1799, 0.1629, 0.7434], ["H", "4e", 0.1373, 0.0795, 0.7999], ["H", "4e", 0.1965, 0.0245, 0.6826], ["H", "4e", 0.3061, 0.6973, 0.5174], ["H", "4e", 0.3556, 0.1982, 0.6787], ["H", "4e", 0.4673, 0.7027, 0.443], ["H", "4e", 0.4896, 0.4985, 0.7703], ["S", "4e", 0.1257, 0.5327, 0.9353]], "relaxed_in": "r²SCAN+rVV10", "starting_structure": "a measured one from the Crystallography Open Database"}, "ground_state": {"method": "r²SCAN+rVV10", "program": "our DFT code", "energy_above_hull_meV_per_atom": 165, "magnetic_order": "none"}, "notes_on_the_results": {"notes": ["What a shell has below the lowest energy that is counted, as in the 2s bands of N, O and F, is left out, so its count can be short. That limit may run through a band here, so the marks and centres of H 1s and S 3p may depend on it.", "The remaining notes are on the crystal's structure and ground state.", "Its volume ends 5% smaller than in the measured structure from which it began. The calculation leaves out thermal and zero-point expansion."]}, "run_times": {"this_property": ["Our DFT code, r²SCAN+rVV10 single point with density of states (72 atoms, 45 k-points, 240-point k-mesh for the density of states): 2.0 min on 16 vCPUs (AMD EPYC)."]}}